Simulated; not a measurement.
{"formula": "Ag2TiI6O18", "space_group": "R-3", "property": "orbital make-up of the electronic states", "method": {"name": "r²SCAN, with Löwdin's projections of the states", "program": "our DFT code", "known_error": "In our tests on 61 crystals, our DFT code and VASP agreed within 0.05 eV on a centre and 1 point on a share nine times in ten, but another choice of orbitals often changes a share by 10 to 60% of itself, and typically moves a centre by 0.1 eV, or by 0.3 for an early metal's d and 0.7 for a metal's p."}, "notes": ["Our DFT code projects the states on free atoms' orbitals, made orthogonal by Löwdin's method, and our own script averages over energy, so counts and shares are approximate.", "A shell's centre is the mean energy of the middle 80% of its filled states, over all its element's atoms, and its marks are the means around their 10% and 90% points. Its count includes its share of the bonds, so a formally empty shell has one too.", "What a shell has below the lowest energy that is counted, as in the 2s bands of N, O and F, is left out, so its count can be short.", "Energies are from the valence-band top, and states are counted down to −12 eV. A shell may have gaps between its marks, so its centre is a mean and needn't be a level. Weight in a distant band can pull a mark far out, and the centre too.", "The shares of the highest filled and the lowest empty state are means over any states that are degenerate with them. Those within 0.3 eV can differ, since a flatter band nearby can outweigh that state.", "The rest of the states lies in shells that aren't named, such as most elements' outer s, or in no orbital, as between the atoms. Most metals' empty p shells aren't projected on, so their neighbours' counts and shares take in part of that weight.", "These states are calculated without spin–orbit coupling, which would split I 5p.", "The remaining notes are on the crystal's structure and ground state.", "r²SCAN puts Cu's and Ag's filled d levels too high, so such a compound's gap is typically 0.8 to 1.5 eV too narrow, and can close.", "With spin–orbit coupling a gap in r²SCAN is usually too narrow, so it needn't be nearer the real one than the gap without."], "values": {"filled_shells": {"Ag 4d": {"electrons_per_atom": 9.9, "centre_eV": -0.58, "lower_mark_eV": -2.1, "upper_mark_eV": -0.1}, "Ti 3d": {"electrons_per_atom": 1.9, "centre_eV": -3.79, "lower_mark_eV": -6.7, "upper_mark_eV": -1.6}, "I 5p": {"electrons_per_atom": 2.2, "centre_eV": -5.49, "lower_mark_eV": -7.2, "upper_mark_eV": -2.3}, "O 2p": {"electrons_per_atom": 4.9, "centre_eV": -2.79, "lower_mark_eV": -6.1, "upper_mark_eV": -0.8}}, "shares_within_0.3_eV_of_the_valence_band_top_percent": {"Ag 4d": 67, "O 2p": 29, "I 5p": 1, "the rest": 2}, "shares_within_0.3_eV_of_the_conduction_band_bottom_percent": {"Ti 3d": 66, "I 5p": 15, "O 2p": 13, "the rest": 6}, "shares_of_the_highest_filled_state_percent": {"Ag 4d": 61, "O 2p": 34, "I 5p": 2, "the rest": 3}, "shares_of_the_lowest_empty_state_percent": {"Ti 3d": 59, "I 5p": 22, "O 2p": 12, "the rest": 7}}, "structure": {"cell": {"a": 10.895, "c": 11.394}, "sites": [["Ag", "6c", 0, 0, 0.3159], ["Ti", "3a", 0, 0, 0], ["I", "18f", 0.005, 0.397, 0.7735], ["O", "18f", 0.0721, 0.5767, 0.3585], ["O", "18f", 0.0773, 0.5518, 0.112], ["O", "18f", 0.0818, 0.1675, 0.101]], "relaxed_in": "r²SCAN", "starting_structure": "a measured one from the Crystallography Open Database"}, "ground_state": {"method": "r²SCAN", "program": "our DFT code", "energy_above_hull_meV_per_atom": 1, "magnetic_order": "none"}, "run_times": {"this_property": ["Our DFT code, r²SCAN single point with density of states (27 atoms, 4×4×4 k-mesh, 8×8×8 k-mesh for the density of states): 37 s on 16 vCPUs (AMD EPYC)."]}}